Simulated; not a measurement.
{"formula": "Ta2Mo4Ga3C3", "space_group": "C2/c", "property": "orbital make-up of the electronic states", "method": {"name": "r²SCAN, with Löwdin's projections of the states", "program": "our DFT code", "known_error": "In our tests on 61 crystals, our DFT code and VASP agreed within 0.05 eV on a centre and 1 point on a share nine times in ten, but another choice of orbitals often changes a share by 10 to 60% of itself, and typically moves a centre by 0.1 eV, or by 0.3 for an early metal's d and 0.7 for a metal's p."}, "notes": ["Our DFT code projects the states on free atoms' orbitals, made orthogonal by Löwdin's method, and our own script averages over energy, so counts and shares are approximate.", "A shell's centre is the mean energy of the middle 80% of its filled states, over all its element's atoms, and its marks are the means around their 10% and 90% points. Its count includes its share of the bonds, so a formally empty shell has one too.", "Energies are from the Fermi level, and states are counted down to −17 eV. A shell may have gaps between its marks, so its centre is a mean and needn't be a level. Weight in a distant band can pull a mark far out, and the centre too.", "Densities of states are of both spins, and are converged to about 5%, except beside narrow peaks and in dips. Those at the Fermi level are averaged over about 0.1 eV, so beside a steep edge they take in its tail.", "The rest of the states lies in shells that aren't named, such as most elements' outer s, or in no orbital, as between the atoms. Most metals' empty p shells aren't projected on, so their neighbours' counts and shares take in part of that weight.", "These states are calculated without spin–orbit coupling, which would split Ta 5d."], "values": {"filled_shells": {"Ta 5d": {"electrons_per_atom": 3.9, "centre_eV": -3.8, "lower_mark_eV": null, "upper_mark_eV": -0.8}, "Mo 4d": {"electrons_per_atom": 5.2, "centre_eV": -3.49, "lower_mark_eV": -7.9, "upper_mark_eV": -0.6}, "Ga 4s": {"electrons_per_atom": 1.1, "centre_eV": -6.93, "lower_mark_eV": -9.5, "upper_mark_eV": -3.8}, "Ga 4p": {"electrons_per_atom": 2.2, "centre_eV": -3.6, "lower_mark_eV": -8.0, "upper_mark_eV": -1.4}, "C 2p": {"electrons_per_atom": 3.1, "centre_eV": -5.59, "lower_mark_eV": -7.1, "upper_mark_eV": -3.6}}, "states_at_the_fermi_level_per_eV_per_atom": 0.62, "mean_states_per_eV_per_atom_in_ranges_from_the_fermi_level": {"−1.5 to 0 eV": 0.41, "−0.3 to 0 eV": 0.54, "0 to 0.3 eV": 0.64, "0 to 1.5 eV": 0.54}, "shares_at_the_fermi_level_percent": {"Mo 4d": 65, "Ta 5d": 18, "Ga 4p": 7, "C 2p": 5, "Ga 4s": 2, "the rest": 2}, "states_at_the_fermi_level_per_eV_per_atom_of_its_element": {"Ta 5d": 0.65, "Mo 4d": 1.2, "Ga 4s": 0.057, "Ga 4p": 0.18, "C 2p": 0.13}}, "structure": {"cell": {"a": 9.264, "b": 5.361, "c": 13.462, "beta": 103.17}, "sites": [["Ta", "8f", 0.0539, 0.0853, 0.9054], ["Mo", "8f", 0.1126, 0.4221, 0.0862], ["Mo", "8f", 0.2183, 0.4138, 0.4136], ["Ga", "4e", 0, 0.5563, 0.25], ["Ga", "8f", 0.1798, 0.0974, 0.2488], ["C", "4c", 0.25, 0.25, 0], ["C", "8f", 0.0806, 0.2426, 0.4998]], "relaxed_in": "r²SCAN", "starting_structure": "a calculated one from the Open Quantum Materials Database"}, "ground_state": {"method": "r²SCAN", "program": "our DFT code", "energy_above_hull_meV_per_atom": 68, "magnetic_order": "none"}, "notes_on_the_results": {"notes": ["Part of Ta 5d lies far down, among the s bands, which pull its lower mark down to −8.9 eV, so that isn't given as a value.", "Within 1.5 eV of the Fermi level the density of states, per eV and atom and averaged over about 0.1 eV, is highest (0.78) at the upper end of that range. Within 1.5 eV of the Fermi level it is lowest (0.29) at the lower end of that range."]}, "run_times": {"this_property": ["Our DFT code, r²SCAN single point with density of states (24 atoms, 192 k-points, 980-point k-mesh for the density of states): 1.8 min on 16 vCPUs (Intel Xeon)."]}}